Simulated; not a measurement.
{"formula": "Dy2ReC2", "space_group": "Pnma", "property": "relaxed structure and formation energy", "method": {"name": "r²SCAN", "program": "our DFT code", "known_error": "On compounds of trivalent lanthanides with 4f in the core in our tests, it missed measured volumes by 1.5% and five formation enthalpies by 0.1 eV per atom on average. Its competing phases and elements may have used any of our builds. Put on one zero, their energies agreed within 0.13 meV per atom in nine of ten, but about one magnetic run in fifty ended in another state."}, "notes": ["A learned potential took the relaxation's first steps, and DFT finished it. No distortion of lower symmetry was looked for, except any that an order of spins or orbitals brings, so the crystal may be unstable against one.", "The values with spin–orbit coupling rest on a further run, with no atom moved. All the others leave it out. In our tests on six compounds, our DFT code and VASP differed by 0.01 eV per atom on average in the coupling's effect on the formation energy. The coupling's change in the states at the Fermi level is from a coarse mesh of k-points, which in our tests left it up to 0.06 per eV per atom off.", "The hull is built from a list of measured and predicted phases of these elements, in the same method. Most of those were relaxed by a learned potential and then loosely by DFT, which in a few left the potential's cell as it was.", "The states at the Fermi level are averaged over about 0.1 eV.", "A label such as Dy1 counts that element's sites, in the structure's order.", "Our list of phases has no other structure of this formula, so none was compared.", "Dy is calculated as trivalent, with its 4f electrons held in the core, so their moment and levels are left out. Its PAW file is pslibrary's, regenerated with an added f projector that was set by agreement with VASP.", "Holding 4f in the core leaves false steps in formation energy from one lanthanide to the next. The energy above the hull mostly cancels these steps. A frozen 4f shell overstates the lanthanides' contraction.", "Its values with spin–orbit coupling are our DFT code's without it, plus the changes that VASP finds in r²SCAN, since our DFT code can't add it with our PAW files that hold 4f electrons in the core."], "structure": {"cell": {"a": 6.548, "b": 5.106, "c": 9.846}, "sites": [["Dy", "4c", 0.0324, 0.25, 0.2157], ["Dy", "4c", 0.1805, 0.25, 0.5558], ["Re", "4c", 0.2217, 0.25, 0.865], ["C", "4c", 0.321, 0.25, 0.0474], ["C", "4c", 0.4546, 0.25, 0.741]], "relaxed_in": "r²SCAN", "before_relaxation": {"source": "a calculated one from the Materials Project", "space_group": "Pnma", "cell": {"a": 6.57, "b": 5.132, "c": 9.849}, "sites": [["Dy", "4c", 0.0317, 0.25, 0.2168], ["Dy", "4c", 0.1817, 0.25, 0.555], ["Re", "4c", 0.2218, 0.25, 0.866], ["C", "4c", 0.3235, 0.25, 0.0499], ["C", "4c", 0.4553, 0.25, 0.7411]]}}, "values": {"formation_energy_eV_per_atom": -0.576, "energy_above_hull_meV_per_atom": 0, "band_gap_eV": 0.0, "states_at_fermi_level_per_eV_per_atom": 0.37, "unenhanced_sommerfeld_coefficient_mJ_per_K2_per_mol_of_atoms": 0.87, "density_g_per_cm3": 10.8, "volume_Å3_per_atom": 16.46, "magnetic_order_without_4f_moments": "none", "formation_energy_with_spin_orbit_eV_per_atom": -0.56, "band_gap_with_spin_orbit_eV": 0.0, "states_at_fermi_level_with_spin_orbit_per_eV_per_atom": 0.38, "dimensions_of_bonding": 3, "is_polar": false, "nearest_neighbours_Å": {"Re–C": 1.91, "Dy–C": 2.49}, "neighbours": {"Dy1": "4 C (1 at 2.51, 2 at 2.57 and 1 at 2.71 Å), 5 Re (2 at 3.15, 2 at 3.36 and 1 at 3.67 Å) and 8 Dy at 3.34 to 3.68 Å", "Dy2": "5 C (1 at 2.49, 2 at 2.55 and 2 at 2.56 Å), 4 Re (1 at 3.06, 1 at 3.10 and 2 at 3.23 Å) and 8 Dy at 3.49 to 3.68 Å [1 more Re at 3.63 Å]", "Re": "3 C (1 at 1.91, 1 at 1.95 and 1 at 2.04 Å) and 8 Dy at 3.06 to 3.36 Å [distorted ReC₃ trigonal plane]", "C1": "1 Re at 1.91 Å and 5 Dy at 2.51 to 2.71 Å", "C2": "2 Re at 1.95 and 2.04 Å (172° apart) and 4 Dy (1 at 2.49, 1 at 2.56 and 2 at 2.57 Å)"}, "shortest_distances_of_other_pairs_Å": {"Re–Re": 3.98}, "lowest_mixture_of_other_formulas": [{"formula": "Dy3ReC3", "space_group": "Cmcm", "share_of_atoms": 0.778, "formation_energy_eV_per_atom": -0.557, "structure_is_from": "Alexandria"}, {"formula": "Dy2Re2C3", "space_group": "C2/m", "share_of_atoms": 0.156, "formation_energy_eV_per_atom": -0.455, "structure_is_from": "Alexandria"}, {"formula": "DyRe2", "space_group": "P6_3/mmc", "share_of_atoms": 0.067, "formation_energy_eV_per_atom": -0.263, "structure_is_from": "the Materials Project"}], "energy_above_that_mixture_meV_per_atom": -54}, "notes_on_the_results": {"notes": ["Through its 4 C, Dy1 shares edges with 4 Dy, and corners with 6 Dy (Dy–C–Dy 79 to 168°) and 6 Re. Through its 5 C, Dy2 shares edges with 6 Dy and 2 Re, and corners with 6 Dy (Dy–C–Dy 83 to 176°) and 3 Re. Through its 3 C, Re shares edges with 2 Dy, and corners with 9 Dy and 2 Re (Re–C–Re 172°).", "The formation energy is relative to hcp Dy (taken without spin, though weak 5d moments would lower that metal by about 20 meV per atom in r²SCAN with 4f frozen), hcp Re and graphite.", "The relaxed crystal is itself among the listed phases, one from the Materials Project, and the Materials Project or the COD lists a sample in its space group.", "No lower state came from starting with parallel or opposed spins."]}, "run_times": {"relaxation_and_ground_state": ["The learned potential PET-OMat, first guess at the structure, which DFT may not use (20 atoms): 10 s on 4 vCPUs (AMD EPYC).", "Our DFT code, r²SCAN single point, 2 runs (20 atoms): 17 s (108 k-points, light settings) and 41 s (36 k-points, spin-polarised) on 4 vCPUs (AMD EPYC).", "Our DFT code, r²SCAN single point, 9 runs (20 atoms): from 13 s to 50 s (both of those: 108 k-points, spin-polarised, light settings) on 16 vCPUs (AMD EPYC), summing to 4.0 min.", "Our DFT code, r²SCAN relaxation (20 atoms, 120 k-points, 5 steps): 18 s on 16 vCPUs (AMD EPYC).", "Our DFT code, r²SCAN single point with band energies (20 atoms, 140 k-points, bands at 150 k-points): 25 s on 16 vCPUs (AMD EPYC)."]}}